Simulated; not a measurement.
{"series": "The residual resistivity of aluminides with W on sites of Al, about 12 for each 100 of all the crystal's sites", "what_changes": "the host", "about": "These values are gathered from the members' own records, and the series may have further members that aren't given here. A pair of members is compared in the methods that have both. The methods disagree on it if two put it in opposite orders, each by more than any stated margin, and it's otherwise too close to tell if one is within that margin. Signs are counted likewise. A percentage is null where the mean size is within the margin. Agreement between methods doesn't show that they're right.", "quantities": [{"quantity": "the residual resistivity, in µΩ·cm", "methods_and_checks": ["The Kubo–Greenwood formula on plane-wave DFT in VASP, with our own extrapolation from an added scattering rate η to none, in three random supercells of about 200 sites, with their atoms at rest after relaxations by a learned potential and then PBEsol. The cells' scatter leaves a value unsure by several per cent or more, in all the methods alike, so close members' order is unsure. We didn't calculate whether a crystal would hold so much disorder. We compared about 680 of our results with about 3 defects for each 100 sites, in PBEsol, with the dilute limit by another method and program, which they needn't match exactly. In hosts with ample carriers, about 530 defects with no spin gave a median of 0.99 times that limit, with four fifths between 0.78 and 1.22 times, and all between 0.3 and 2.5. Another 70 weak scatterers, whose limit is under 5 µΩ·cm, gave 0.8 to 2.3 times, and 34 that were run with spin 0.2 to 1.9. In semimetals and other hosts with few carriers, 46 gave 0.1 to 3.3 times. That leaves out the cases that we call unresolved and ten whose guests lay in another place, and no larger amount was compared. The functionals share these errors, so their spread is no bound on them. This method narrowly passed its lab check on crystals. r²SCAN (or PBEsol, for three with moments) was off by a factor of 1.32 on average, where our limit for passing is 1.35, against the measured residual resistivities of 21 crystals with 2 to 26% of vacancies or solutes. It gave 0.6 to 1.3 times the measured value, but 3.5 times for one nitride whose perfect crystal is unstable. It put in the right order all ten pairs that differ only in amount, and whose measured values differ by over 20%. None had interstitials or exchanged atoms, and none was of NiAl, TiN, Ru, Mo, Rh or Ir."], "members": [{"member": "Al3Sc (L12), with 12.0 for each 100 of all its sites, which is 16% of its Al sites", "r²SCAN": 167.0, "PBEsol": 163.0, "LDA": 162.0}, {"member": "CuAl2 (θ phase), with 11.9 for each 100 of all its sites, which is 18% of its Al sites", "note": "A cell changed its shape by 4%, which a film's surroundings might not allow.", "r²SCAN": 126.0, "PBEsol": 120.0, "LDA": 119.0}, {"member": "NiAl (CsCl type), with 11.8 for each 100 of all its sites, which is 24% of its Al sites", "r²SCAN": 126.0, "PBEsol": 127.0, "LDA": 127.0}, {"member": "RuAl (CsCl type), with 11.8 for each 100 of all its sites, which is 24% of its Al sites", "r²SCAN": 134.0, "PBEsol": 122.0, "LDA": 122.0}], "agreement": {"margin": 2.0, "all methods": {"on_each_member's_sign": {"agree": 4, "disagree": 0}, "on_each_pair's_order": {"agree": 3, "disagree": 1, "too_close_to_tell": 2}}, "PBEsol against r²SCAN": {"on_each_member's_sign": {"agree": 4, "disagree": 0}, "on_each_pair's_order": {"agree": 3, "disagree": 1, "too_close_to_tell": 2}, "mean_difference": -5.25, "mean_absolute_difference_as_percent_of_the_mean_size": 4.2, "mean_absolute_difference_in_changes_between_members_as_percent_of_their_mean_size": 31.3}, "LDA against r²SCAN": {"on_each_member's_sign": {"agree": 4, "disagree": 0}, "on_each_pair's_order": {"agree": 4, "disagree": 1, "too_close_to_tell": 1}, "mean_difference": -5.75, "mean_absolute_difference_as_percent_of_the_mean_size": 4.5, "mean_absolute_difference_in_changes_between_members_as_percent_of_their_mean_size": 31.3}}}]}